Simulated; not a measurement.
{"formula": "U3Co3Sb4", "space_group": "I-43d", "property": "electric field gradients and quadrupole couplings", "method": {"name": "r²SCAN", "program": "dft", "known_error": "In our tests on 74 crystals, none a known magnet or with a U, 83 quadrupole couplings lay typically 10% from the measured ones, but small ones can be far off, and in four salts with nearly degenerate d orbitals Fe's Mössbauer splittings were mostly 1.6 to 3 times too large."}, "notes": ["The gradients are for atoms at rest. Vzz is the tensor's principal value of largest size. A coupling is the size of eQVzz/h, for the isotope's tabulated quadrupole moment Q (Stone, IAEA, INDC(NDS)-0833, 2021).", "Spin–orbit coupling is left out, which can move the gradients at and beside U and Sb. In our tests it moved some heavy elements' by next to nothing, and Bi's in Bi₂Se₃ by over half.", "The gradients are those of the magnetic state, whose order, uneven filling of the orbitals or slight distortion can give a site a gradient or an asymmetry that the structure's symmetry forbids. Where it makes a site's atoms differ, the largest is given. An NQR line leaves out the hyperfine field of that order, which would split it.", "The remaining notes are on the crystal's structure and ground state.", "A partly filled 5f shell has several states in r²SCAN, and a calculation can end in one that is up to 0.1 eV per atom above the lowest, with another gap and another ranking of the magnetic orders. In our tests, r²SCAN's volumes for metals with moments on uranium ran from 4% too small to 7% too large.", "DFT can miss strong correlation in the 5f bands of uranium, so the real states at the Fermi level may be quite different.", "r²SCAN can give a metal moments that are too large, or that the real one lacks, and can choose the wrong order."], "caution": "Some of these results are doubtful; see the notes after them.", "values": {"sites": {"U": {"Vzz_1e21_V_per_m2": null}, "Co": {"Vzz_1e21_V_per_m2": -0.81, "asymmetry": 0.0, "isotope": "59Co", "quadrupole_coupling_size_MHz": 8.23, "highest_NQR_line_MHz": 1.76}, "Sb": {"Vzz_1e21_V_per_m2": -7.36, "asymmetry": 0.0, "Vzz_axis": "along ⟨111⟩", "isotope": "121Sb", "quadrupole_coupling_size_MHz": 96.7, "highest_NQR_line_MHz": 29.0}}}, "structure": {"cell": {"a": 9.381}, "sites": [["U", "12a", 0.375, 0, 0.25], ["Co", "12b", 0.875, 0, 0.25], ["Sb", "16c", 0.0807, 0.0807, 0.0807]], "relaxed_in": "r²SCAN", "starting_structure": "a calculated one from the Materials Project"}, "ground_state": {"method": "r²SCAN", "program": "dft", "energy_above_hull_meV_per_atom": 0, "magnetic_order": "ferrimagnetic"}, "notes_on_the_results": {"notes": ["In 10²¹ V/m², Vzz comes out as +3.6 (asymmetry 0.00) at U. That isn't given as a value, since the f shell may be partly filled, and this calculation can't be relied on for which of its orbitals are filled.", "Among the atoms of Sb, Vzz lies along 4 different directions.", "By Löwdin's projections, Sb's p orbital along the axis of Vzz holds 1.19 electrons, and the two across it 1.14 each on average. These counts move charge from anions to cations, so they compare only between sites with like neighbours, and to about 0.03 electron. In our tests an imbalance of under 0.2 electron followed the gradient poorly.", "At Co, a coarser mesh of k-points may change the gradient by up to a quarter, or by 0.04 × 10²¹ V/m² where it is small.", "The remaining notes are on the crystal's structure and ground state.", "The ground state's moments on uranium are the spins alone, without the orbital moments that spin–orbit coupling brings. The real moments on uranium, and their order, may be quite different, and in many such metals they vanish.", "Spin–orbit coupling takes the ground state's density of states at the Fermi level from 0.37 to 0.53 per eV per atom. So large a change may come from a sharp peak, and is then unreliable."]}, "run_times": {"this_property": ["r²SCAN single point with electric field gradients, 2 runs (20 atoms, spin-polarised): 2.1 min (6×6×6 k-mesh) and 3.3 min (8×8×8 k-mesh) on 16 vCPUs (AMD EPYC).", "r²SCAN single point (20 atoms, 6×6×6 k-mesh, spin-polarised): 1.7 min on 16 vCPUs (AMD EPYC).", "Together these used 1.9 vCPU-hours."]}}